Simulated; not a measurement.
{"formula": "UPdGe", "space_group": "Pnma", "property": "electric field gradients and quadrupole couplings", "method": {"name": "r²SCAN", "program": "our DFT code", "known_error": "In our tests on 74 crystals, none a known magnet or with a U, 83 quadrupole couplings lay typically 10% from the measured ones, but small ones can be far off, and in four salts with nearly degenerate d orbitals Fe's Mössbauer splittings were mostly 1.6 to 3 times too large."}, "notes": ["The gradients are for atoms at rest. Vzz is the tensor's principal value of largest size. A coupling is the size of eQVzz/h, for the isotope's tabulated quadrupole moment Q (Stone, IAEA, INDC(NDS)-0833, 2021).", "Spin–orbit coupling is left out, which can move the gradients at and beside U. In our tests it moved some heavy elements' by next to nothing, and Bi's in Bi₂Se₃ by over half.", "The gradient at Pd is what is left of large parts that cancel. In our repeats of gradients over 0.3 × 10²¹ V/m² that passed our other checks, our DFT code's and VASP's sizes differed by over a quarter at 3 of 36 sites of Pd and 12 of 55 of Pt.", "The gradients are those of the magnetic state, whose order, uneven filling of the orbitals or slight distortion can give a site a gradient or an asymmetry that the structure's symmetry forbids. Where it makes a site's atoms differ, the largest is given. An NQR line leaves out the hyperfine field of that order, which would split it.", "The remaining notes are on the crystal's structure and ground state.", "A partly filled 5f shell has several states in r²SCAN, and a calculation can end in one that is up to 0.1 eV per atom above the lowest, with another gap and another ranking of the magnetic orders. In our tests, r²SCAN's volumes for metals with moments on uranium ran from 4% too small to 7% too large.", "DFT can miss strong correlation in the 5f bands of uranium, so the real states at the Fermi level may be quite different.", "r²SCAN can give a metal moments that are too large, or that the real one lacks, and can choose the wrong order."], "caution": "Some of these results are doubtful; see the notes after them.", "structure": {"cell": {"a": 7.169, "b": 4.5, "c": 7.495}, "sites": [["U", "4c", 0.0065, 0.25, 0.2184], ["Pd", "4c", 0.2931, 0.25, 0.9224], ["Ge", "4c", 0.2094, 0.25, 0.5881]], "relaxed_in": "r²SCAN", "starting_structure": "a calculated one from the Materials Project"}, "values": {"sites": {"U": {"Vzz_1e21_V_per_m2": null}, "Pd": {"Vzz_1e21_V_per_m2": 7.05, "asymmetry": 0.42, "isotope": "105Pd", "quadrupole_coupling_size_MHz": 112, "highest_NQR_line_MHz": 32.7}, "Ge": {"Vzz_1e21_V_per_m2": 3.8, "asymmetry": 0.31, "Vzz_axis": "at 80° to its shortest bond (to Pd)", "isotope": "73Ge", "quadrupole_coupling_size_MHz": 18.0, "highest_NQR_line_MHz": 2.98}}}, "ground_state": {"method": "r²SCAN", "program": "our DFT code", "energy_above_hull_meV_per_atom": 0, "magnetic_order": "antiferromagnetic"}, "notes_on_the_results": {"notes": ["In 10²¹ V/m², Vzz comes out as +6.29 (asymmetry 0.52) at U. That isn't given as a value, since the f shell may be partly filled, and this calculation can't be relied on for which of its orbitals are filled.", "By Löwdin's projections, Ge's p orbital along the axis of Vzz holds 0.97 electrons, and the two across it 1.01 each on average. These counts move charge from anions to cations, so they compare only between sites with like neighbours, and to about 0.03 electron. In our tests an imbalance of under 0.2 electron followed the gradient poorly.", "At Pd, a coarser mesh of k-points may change the gradient by up to a quarter, or by 0.04 × 10²¹ V/m² where it is small.", "The remaining notes are on the crystal's structure and ground state.", "The ground state's moments on uranium are the spins alone, without the orbital moments that spin–orbit coupling brings. The real moments on uranium, and their order, may be quite different, and in many such metals they vanish."]}, "run_times": {"this_property": ["Our DFT code, r²SCAN single point with electric field gradients, 2 runs (12 atoms, spin-polarised): 3.0 min (400 k-points) and 5.2 min (720 k-points) on 16 vCPUs (AMD EPYC).", "Our DFT code, r²SCAN single point (12 atoms, 400 k-points, spin-polarised): 3.8 min on 16 vCPUs (AMD EPYC).", "Together these used 3.2 vCPU-hours."]}}